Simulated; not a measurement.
{"formula": "Ba2MgAu3Al4", "space_group": "P-4m2", "property": "Mössbauer parameters", "of": {"nucleus": "197Au"}, "method": {"name": "r²SCAN", "program": "dft", "known_error": "Those of linear gold(I) were 11 to 38% too small, and those of square-planar gold(III) up to 1.9 mm/s off, most of all where the measured one is near zero."}, "notes": ["Spin–orbit coupling is left out, which can move the gradients at and beside Au. In our tests it moved some heavy elements' by next to nothing, and Bi's in Bi₂Se₃ by over half.", "The line was fitted to shifts from −1.47 to +2.45 mm/s, so one outside that range may be further off."], "caution": "Some of these results are doubtful; see the notes after them.", "structure": {"cell": {"a": 4.604, "c": 11.037}, "sites": [["Ba", "2g", 0, 0.5, 0.2547], ["Mg", "1a", 0, 0, 0], ["Au", "1b", 0.5, 0.5, 0], ["Au", "2g", 0, 0.5, 0.6186], ["Al", "1c", 0.5, 0.5, 0.5], ["Al", "1d", 0, 0, 0.5], ["Al", "2g", 0, 0.5, 0.8603]], "relaxed_in": "r²SCAN", "starting_structure": "a calculated one from the Alexandria database"}, "values": {"sites": {"Au1": {"isomer_shift_mm_per_s": null, "quadrupole_splitting_mm_per_s": 0.27, "Vzz_1e21_V_per_m2": 2.51, "asymmetry": 0, "Vzz_axis": "along c"}, "Au2": {"isomer_shift_mm_per_s": null, "quadrupole_splitting_mm_per_s": -0.15, "Vzz_1e21_V_per_m2": -1.42, "asymmetry": 0.25, "Vzz_axis": "at right angles to c"}}}, "ground_state": {"method": "r²SCAN", "program": "dft", "energy_above_hull_meV_per_atom": 88, "magnetic_order": "none"}, "notes_on_the_results": {"notes": ["The parameters are for atoms at rest. Velocities are for the γ ray of 77.3 keV. The splitting has the sign of eQVzz, for the ground level's tabulated quadrupole moment Q of +547 mb (Stone, IAEA, INDC(NDS)-0833, 2021). A site's number counts its element's sites in the structure's order.", "At Au1 the isomer shift comes out as +3.85 mm/s.", "At Au1, a coarser mesh of k-points changes the quadrupole splitting by 0.02 mm/s.", "At Au2 the isomer shift comes out as +5.30 mm/s.", "By Löwdin's projections in the DFT code, Au1's d orbitals hold 9.64 electrons, and dxy + dx²−y² − (dxz + dyz)/2 − dz² is +0.02, with z along the axis of Vzz; Au2's d orbitals hold 9.56 electrons, and dxy + dx²−y² − (dxz + dyz)/2 − dz² is +0.01, with z along the axis of Vzz. These counts move charge from anions to cations, so they compare only between sites with like neighbours, and to about 0.03 electron. A positive imbalance makes Vzz more positive, but uneven p orbitals, which aren't counted, often outweigh it.", "The isomer shift is against a source in Pt, from the density at the nucleus by a straight line that is fitted to the measured shifts of 12 sites. It misses those by nearly a fifth of their range, so the shift isn't given as a value."]}, "run_times": {"this_property": ["r²SCAN single point with electric field gradients (10 atoms, 1,620 k-points): 63 s on 4 vCPUs (Intel Xeon).", "r²SCAN single point with electric field gradients on a coarser k-mesh as a check (10 atoms, 784 k-points): 74 s on 4 vCPUs (Intel Xeon).", "r²SCAN single point (10 atoms, 384 k-points): 28 s on 4 vCPUs (AMD EPYC).", "Together these used 11 vCPU-minutes."]}}